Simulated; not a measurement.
{"formula": "RbYW2O8", "space_group": "C2/c", "property": "band gap", "method": {"name": "HSE06, without phonons or spin–orbit coupling, but for the values that name the coupling", "program": "dft"}, "notes": ["HSE06's band edges were sought on its k-mesh, at points where the ground state's bands lie at or near their edges, and where its own levels pointed to a narrower gap. So a place that symmetry doesn't fix is usually taken from those bands, and is only rough.", "The change that spin–orbit coupling makes to the gap is from HSE06 made self-consistent with it.", "Coordinates of k are in the reciprocal axes of the conventional cell."], "caution": "The crystal's structure or ground state is in some doubt; see the notes after the results.", "values": {"band_gap_eV": 5.15, "gap_type": "direct", "valence_top_at": "near k = (0, 0.4, 0)", "conduction_bottom_at": "near k = (0, 0.4, 0)", "least_direct_gap_eV": 5.15, "band_gap_with_spin_orbit_eV": 5.12, "least_direct_gap_with_spin_orbit_eV": 5.12}, "structure": {"cell": {"a": 10.685, "b": 10.447, "c": 7.563, "beta": 130.53}, "sites": [["Rb", "4e", 0, 0.1978, 0.25], ["Y", "4e", 0, 0.7725, 0.25], ["W", "8f", 0.1952, 0.4989, 0.7316], ["O", "8f", 0.0229, 0.3921, 0.9694], ["O", "8f", 0.1292, 0.0806, 0.6947], ["O", "8f", 0.1887, 0.4284, 0.4385], ["O", "8f", 0.2243, 0.1572, 0.1283]], "relaxed_in": "r²SCAN", "starting_structure": "a calculated one from the Materials Project"}, "ground_state": {"method": "r²SCAN", "program": "dft", "energy_above_hull_meV_per_atom": 0, "band_gap_eV": 4.09, "band_gap_with_spin_orbit_eV": 4.06, "magnetic_order": "none"}, "notes_on_the_results": {"notes": ["The remaining notes are on the crystal's structure and ground state.", "Learned potentials relaxed some other structures of this formula and put them higher, and DFT didn't calculate them, so one may still be lower."], "on_the_method": {"known_error": "In our tests on 35 oxides of early transition metals to which it gave over 4 eV, HSE06's gap was always wider than the measured one, mostly an edge of absorption, by 1.0 eV on average."}}, "run_times": {"this_property": ["HSE06 single point with band energies, 2 runs (24 atoms, 16 k-points): 19 s (bands at 2 k-points) and 37 s (bands at 4 k-points) on 16 vCPUs (Intel Xeon).", "HSE06+SOC single point with band energies (24 atoms, 16 k-points, bands at 2 k-points): 2.1 min on 32 vCPUs (Intel Xeon).", "Together these used 82 vCPU-minutes."]}}